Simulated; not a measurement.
{"series": "added N, on bare Ag(111)", "what_changes": "the coverage", "about": "These values are gathered from the members' own records, and the series may have further members that aren't given here. A pair of members is compared in the methods that have both. The methods disagree on it if two put it in opposite orders, each by more than any stated margin, and it's otherwise too close to tell if one is within that margin. Signs are counted likewise. A percentage is null where the mean size is within the margin. Agreement between methods doesn't show that they're right.", "quantities": [{"quantity": "the mean energy of 1/2 N₂(g) → N(surface), in eV", "methods_and_checks": ["r²SCAN+rVV10, on the lowest structures that a search on learned potentials and DFT's relaxations found. A mean or a change counts from the starting surface. RPBE and rev-vdW-DF2 are single points on the r²SCAN+rVV10 structures and lattice, and of those only rev-vdW-DF2 has dispersion. The cell keeps the untreated lattice, so a modified layer can be strained. Energies have no zero-point, thermal or spin–orbit terms, and none is a barrier. Against measurements, r²SCAN+rVV10 overbound atoms on metals by a mean 12% of their bonds (28% for halogens), where RPBE erred by 5%, and its shifts of levels were off by 38%. Both missed our marks."], "members": [{"member": "1.2 per nm², or 1/12 for each (1×1) cell of the unreconstructed face", "note": "The added atoms lie on the surface, and break none of its back bonds.", "r²SCAN+rVV10": 2.88, "RPBE": 3.32, "rev-vdW-DF2": 2.87}, {"member": "3.5 per nm², or 1/4 for each (1×1) cell of the unreconstructed face", "note": "Back bonds broken in the cell: 5. Added atoms that lie beneath a neighbour: 1.", "r²SCAN+rVV10": 2.67, "RPBE": 3.22, "rev-vdW-DF2": 2.73}, {"member": "4.6 per nm², or 1/3 for each (1×1) cell of the unreconstructed face", "note": "Back bonds broken in the cell: 14. Added atoms that lie beneath a neighbour: 0. Atoms other than H, N, O, S and halogens that lie over 1.2 Å from the starting places that they best match: 3 Ag (up to 1.9 Å). New bonds among the surface's own atoms: 2 Ag–Ag.", "r²SCAN+rVV10": 2.6, "RPBE": 3.14, "rev-vdW-DF2": 2.65}, {"member": "6.9 per nm², or 1/2 for each (1×1) cell of the unreconstructed face", "note": "Back bonds broken in the cell: 12. Added atoms that lie beneath a neighbour: 3. Atoms other than H, N, O, S and halogens that lie over 1.2 Å from the starting places that they best match: 12 Ag (up to 1.7 Å). With so many moved, another matching of the atoms could give far fewer broken and new bonds. New bonds among the surface's own atoms: 12 Ag–Ag. A whole plane has slid sideways, and so changed its partners.", "r²SCAN+rVV10": 2.44, "RPBE": 2.97, "rev-vdW-DF2": 2.48}, {"member": "10.4 per nm², or 3/4 for each (1×1) cell of the unreconstructed face", "note": "Back bonds broken in the cell: 24. Added atoms that lie beneath a neighbour: 6. Atoms other than H, N, O, S and halogens that lie over 1.2 Å from the starting places that they best match: 24 Ag (up to 1.8 Å). With so many moved, another matching of the atoms could give far fewer broken and new bonds. New bonds among the surface's own atoms: 24 Ag–Ag. A whole plane has slid sideways, and so changed its partners.", "r²SCAN+rVV10": 2.48, "RPBE": 3.01, "rev-vdW-DF2": 2.54}, {"member": "13.9 per nm², or 1 for each (1×1) cell of the unreconstructed face", "note": "Back bonds broken in the cell: 3. Added atoms that lie beneath a neighbour: 9. Its own record lists a doubt.", "r²SCAN+rVV10": 2.6, "RPBE": 3.1, "rev-vdW-DF2": 2.65}], "agreement": {"margin": 0.03, "all methods": {"on_each_member's_sign": {"agree": 6, "disagree": 0}, "on_each_pair's_order": {"agree": 14, "disagree": 0, "too_close_to_tell": 1}}, "RPBE against r²SCAN+rVV10": {"on_each_member's_sign": {"agree": 6, "disagree": 0}, "on_each_pair's_order": {"agree": 14, "disagree": 0, "too_close_to_tell": 1}, "mean_difference": 0.515, "mean_absolute_difference_as_percent_of_the_mean_size": 19.7, "mean_absolute_difference_in_changes_between_members_as_percent_of_their_mean_size": 24.2}, "rev-vdW-DF2 against r²SCAN+rVV10": {"on_each_member's_sign": {"agree": 6, "disagree": 0}, "on_each_pair's_order": {"agree": 14, "disagree": 0, "too_close_to_tell": 1}, "mean_difference": 0.0417, "mean_absolute_difference_as_percent_of_the_mean_size": 1.7, "mean_absolute_difference_in_changes_between_members_as_percent_of_their_mean_size": 14.8}}}, {"quantity": "the change of the work function, in eV", "methods_and_checks": [{"for": ["1.2 per nm², or 1/12 for each (1×1) cell of the unreconstructed face"], "about": "r²SCAN+rVV10, on the lowest structures that a search on learned potentials and DFT's relaxations found. A mean or a change counts from the starting surface. RPBE and rev-vdW-DF2 are single points on the r²SCAN+rVV10 structures and lattice, and of those only rev-vdW-DF2 has dispersion. The cell keeps the untreated lattice, so a modified layer can be strained. Energies have no zero-point, thermal or spin–orbit terms, and none is a barrier. Against measurements, r²SCAN+rVV10 overbound atoms on metals by a mean 12% of their bonds (28% for halogens), where RPBE erred by 5%, and its shifts of levels were off by 38%. Both missed our marks."}, {"for": ["3.5 per nm², or 1/4 for each (1×1) cell of the unreconstructed face", "4.6 per nm², or 1/3 for each (1×1) cell of the unreconstructed face", "6.9 per nm², or 1/2 for each (1×1) cell of the unreconstructed face", "10.4 per nm², or 3/4 for each (1×1) cell of the unreconstructed face", "13.9 per nm², or 1 for each (1×1) cell of the unreconstructed face"], "about": "r²SCAN+rVV10, on the lowest structures that a search on learned potentials and DFT's relaxations found. A mean or a change counts from the starting surface. RPBE and rev-vdW-DF2 are single points on the r²SCAN+rVV10 structures and lattice, and of those only rev-vdW-DF2 has dispersion. The cell keeps the untreated lattice, so a modified layer can be strained. Energies have no zero-point, thermal or spin–orbit terms, and none is a barrier. Against measurements, r²SCAN+rVV10 overbound atoms on metals by a mean 12% of their bonds (28% for halogens), where RPBE erred by 5%, and its shifts of levels were off by 38%. Both missed our marks. A rebuilt layer's shift of levels depends on the structure that its search ended in, which all the methods share. In 76 such layers a second search moved it by a mean 22% (0.24 eV) in r²SCAN+rVV10, and by up to 2 eV, with a change of sign. It moved 78 plain overlayers' shifts by a mean 4%, and seven of those by 0.05 to 0.5 eV."}], "members": [{"member": "1.2 per nm², or 1/12 for each (1×1) cell of the unreconstructed face", "r²SCAN+rVV10": 0.35, "RPBE": 0.35, "rev-vdW-DF2": 0.34}, {"member": "3.5 per nm², or 1/4 for each (1×1) cell of the unreconstructed face", "r²SCAN+rVV10": 0.41, "RPBE": 0.4, "rev-vdW-DF2": 0.39}, {"member": "4.6 per nm², or 1/3 for each (1×1) cell of the unreconstructed face", "r²SCAN+rVV10": 0.29, "RPBE": 0.26, "rev-vdW-DF2": 0.26}, {"member": "6.9 per nm², or 1/2 for each (1×1) cell of the unreconstructed face", "r²SCAN+rVV10": 1.53, "RPBE": 1.43, "rev-vdW-DF2": 1.38}, {"member": "10.4 per nm², or 3/4 for each (1×1) cell of the unreconstructed face", "r²SCAN+rVV10": 1.48, "RPBE": 1.4, "rev-vdW-DF2": 1.35}, {"member": "13.9 per nm², or 1 for each (1×1) cell of the unreconstructed face", "note": "Its own record lists a doubt.", "r²SCAN+rVV10": 1.48, "RPBE": 1.4, "rev-vdW-DF2": 1.35}], "agreement": {"margin": 0.03, "all methods": {"on_each_member's_sign": {"agree": 6, "disagree": 0}, "on_each_pair's_order": {"agree": 12, "disagree": 0, "too_close_to_tell": 3}}, "RPBE against r²SCAN+rVV10": {"on_each_member's_sign": {"agree": 6, "disagree": 0}, "on_each_pair's_order": {"agree": 12, "disagree": 0, "too_close_to_tell": 3}, "mean_difference": -0.05, "mean_absolute_difference_as_percent_of_the_mean_size": 5.4, "mean_absolute_difference_in_changes_between_members_as_percent_of_their_mean_size": 7.1}, "rev-vdW-DF2 against r²SCAN+rVV10": {"on_each_member's_sign": {"agree": 6, "disagree": 0}, "on_each_pair's_order": {"agree": 12, "disagree": 0, "too_close_to_tell": 3}, "mean_difference": -0.0783, "mean_absolute_difference_as_percent_of_the_mean_size": 8.5, "mean_absolute_difference_in_changes_between_members_as_percent_of_their_mean_size": 10.6}}}, {"quantity": "the energy to take off Ag(g), in eV", "methods_and_checks": ["r²SCAN+rVV10. Each value is one local removal from the lowest structure that a search found, with ligands from within 5 Å. What stays behind was only relaxed, so a value is an upper bound, and can jump by several eV between members with the atom that was within reach and how well its hole heals. All the methods share those structures, so their agreement doesn't make such a jump a trend in etching. None has been checked against a measurement. RPBE and rev-vdW-DF2 are single points on the r²SCAN+rVV10 structures and lattice, and of those only rev-vdW-DF2 has dispersion. The cell keeps the untreated lattice, so a modified layer can be strained. Energies have no zero-point, thermal or spin–orbit terms, and none is a barrier."], "members": [{"member": "1.2 per nm², or 1/12 for each (1×1) cell of the unreconstructed face", "note": "Bonds cut: 9 Ag–Ag and 1 Ag–N.", "r²SCAN+rVV10": 3.65, "RPBE": 2.43, "rev-vdW-DF2": 3.25}, {"member": "3.5 per nm², or 1/4 for each (1×1) cell of the unreconstructed face", "note": "Bonds cut: 8 Ag–Ag and 1 Ag–N. Its own record lists a doubt.", "r²SCAN+rVV10": 3.13, "RPBE": 1.87, "rev-vdW-DF2": 2.71}, {"member": "4.6 per nm², or 1/3 for each (1×1) cell of the unreconstructed face", "note": "Bonds cut: 6 Ag–Ag. Its own record lists a doubt.", "r²SCAN+rVV10": 2.74, "RPBE": 1.36, "rev-vdW-DF2": 2.3}, {"member": "6.9 per nm², or 1/2 for each (1×1) cell of the unreconstructed face", "note": "Bonds cut: 9 Ag–Ag and 2 Ag–N.", "r²SCAN+rVV10": 4.02, "RPBE": 2.65, "rev-vdW-DF2": 3.67}, {"member": "10.4 per nm², or 3/4 for each (1×1) cell of the unreconstructed face", "note": "Bonds cut: 9 Ag–Ag and 2 Ag–N.", "r²SCAN+rVV10": 3.89, "RPBE": 2.54, "rev-vdW-DF2": 3.55}, {"member": "13.9 per nm², or 1 for each (1×1) cell of the unreconstructed face", "note": "Bonds cut: 9 Ag–Ag and 2 Ag–N. Its own record lists a doubt.", "r²SCAN+rVV10": 3.89, "RPBE": 2.53, "rev-vdW-DF2": 3.56}], "agreement": {"margin": 0.03, "all methods": {"on_each_member's_sign": {"agree": 6, "disagree": 0}, "on_each_pair's_order": {"agree": 14, "disagree": 0, "too_close_to_tell": 1}}, "RPBE against r²SCAN+rVV10": {"on_each_member's_sign": {"agree": 6, "disagree": 0}, "on_each_pair's_order": {"agree": 14, "disagree": 0, "too_close_to_tell": 1}, "mean_difference": -1.32, "mean_absolute_difference_as_percent_of_the_mean_size": 37.2, "mean_absolute_difference_in_changes_between_members_as_percent_of_their_mean_size": 12.8}, "rev-vdW-DF2 against r²SCAN+rVV10": {"on_each_member's_sign": {"agree": 6, "disagree": 0}, "on_each_pair's_order": {"agree": 14, "disagree": 0, "too_close_to_tell": 1}, "mean_difference": -0.38, "mean_absolute_difference_as_percent_of_the_mean_size": 10.7, "mean_absolute_difference_in_changes_between_members_as_percent_of_their_mean_size": 9.4}}}]}